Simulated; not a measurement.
{"title": "The resistivity that dilute C adds to Ta2Si", "method": "Plane-wave PAW DFT in our DFT code, at 570 eV with a Fermi–Dirac smearing of 0.1 eV. In a small cell of 96 sites, r²SCAN relaxed each defect from one or more shaken starts with no symmetry, and the lowest end was searched for lower electronic and magnetic states in each functional but LAK, which is run without spin, and only where r²SCAN finds no moment. A moment that gains under 0.01 eV is dropped. That form, and up to two within 0.2 eV of it, were then relaxed with their symmetry held in a large cell of 192 sites at the crystal's own lattice, which chose between them. The resistivity is that of a lone defect in the infinite metal, to all orders in the large cell's self-consistent potential (on 3×3×3 k-points), and is averaged over its equivalent sites and orientations. One at.% is one defect for each 100 of the crystal's atoms. At the Ta site, a separate search in that small cell began with the guest in holes beside the empty site, or in the place of an unlike neighbour that had moved onto it. A few of its lowest new ends were further starts, and were ranked in the large cell too. One is taken if it's lower by about 0.02 eV or more. PBEsol, RPBE and LAK take the same structure, scaled to their own volume of the crystal. It's the cold, dilute limit, with no phonons, clusters or Kondo effect, and with no spin–orbit coupling unless that is named.", "our tests": "In our r²SCAN tests on about ten symmetric defects in six good metals, a denser mesh or a smearing of 0.04 eV changed the resistivity by at most 2%, and a cell of half the size by at most 4% (or 5% for one very weak scatterer). On 28 impurities' places, about twice as many fresh starts of the same kinds found nothing lower by more than about 0.01 eV, but other kinds of start often did. The functionals' spread is no bound on the error. Every guest between the sites also had a separate search, which began with it in a host atom's place. That found a lower form for about one in twelve, all in compounds, and their records give that form or tell of it. About half of all the guests between the sites also had a wider search in VASP, which led to a form lower than ours for about 4% of them, so some of the rest probably have one too. Where H, B, C, N, O, F, P, S, Cl or Ar stands for a host atom, it was also searched from farther off that site. That found a lower form or pair at about one site in five, as their records say. Other guests had that search only in a few roomy hosts. About 600 of the searched sites also had a wider search in VASP, which led to a still lower form or pair at about 4% of them, so some of the rest probably have one too.", "lab check": "This method passed its lab check on elemental metals. The main method differed from the measured residual resistivities of 67 solutes and vacancies, in 12 elemental metals, by 30% on average, where our limit for passing is 35%. The 6 vacancies were off by a factor of 1.6 on average (5 too high), and the 12 solutes in cobalt by a factor of 1.6 on average (11 too low). The worst was a magnetic solute, too low by a factor of 4.9 in r²SCAN, but within a quarter in three other functionals. The main method differed from 6 less certain values, among them Ru's only two, by a factor of 2.3 on average. We found no measurement for Rh, Ir or a compound.", "host": {"formula": "Ta2Si", "structure": "CuAl2 type", "space group": "I4/mcm (140)", "a, b and c in r²SCAN, Å": [6.166, 6.166, 5.052]}, "defects": [{"defect": "C between the sites", "the added resistivity in the dilute limit, in µΩ·cm per at.%, as a mean over directions": {"r²SCAN": 36.3, "PBEsol": 43.9, "RPBE": 37.8, "LAK": 32.4}, "the methods' range, as % of their mean": 31, "that resistivity along each axis, in r²SCAN": {"a": 42.1, "c": 24.7}, "that resistivity from the small cell, in r²SCAN": {"relaxed": 36.4, "relaxed, with spin–orbit coupling": 55.7}, "the relaxed defect, in r²SCAN": {"nearest atoms' distances from it, Å (and those of their sites in the perfect crystal)": ["4 Ta at 2.00 (1.90)"], "largest move of a host atom, Å": 0.1, "swelling of the crystal at a fixed number of sites, Å³, from the stress": 9.2, "Bader charge, e": -1.6, "host atoms' median Bader charges, e": {"Ta": 0.68, "Si": -1.36}}, "search": {"starts": 7, "of which ended in this form": 2, "next lowest ends, in r²SCAN": [{"eV higher, in the large cell": 0.09, "nearest atoms": {"Ta": 4}, "shortest distance, Å": 1.99}, {"eV higher, in the large cell": 0.13, "nearest atoms": {"Ta": 5}, "shortest distance, Å": 1.99}, {"eV higher, in the small cell": 0.24, "nearest atoms": {"Ta": 4, "Si": 1}, "shortest distance, Å": 1.98}]}, "doubts": ["Some of these results are doubtful; see the notes after them."], "notes_on_the_results": {"doubts": ["Spin–orbit coupling, which these values lack, raises the small cell's by 53%."]}}, {"defect": "C bound to a vacancy on the Ta site", "the added resistivity in the dilute limit, in µΩ·cm per at.%, as a mean over directions": {"r²SCAN": 65.3, "PBEsol": 67.9, "RPBE": 65.6, "LAK": 63.4}, "the methods' range, as % of their mean": 7, "that resistivity along each axis, in r²SCAN": {"a": 74.1, "c": 47.8}, "that resistivity from the small cell, in r²SCAN": {"relaxed": 65.8, "with the host's atoms left on their sites": 59.0, "relaxed, with spin–orbit coupling": 84.2}, "the relaxed defect, in r²SCAN": {"nearest atoms' distances from it, Å (and those of their sites in the perfect crystal)": ["1 Ta at 2.14 (2.50)", "2 Ta at 2.15 (2.07)", "1 Ta at 2.28 (2.54)", "2 Si at 2.60 (2.60)"], "largest move of a host atom, Å": 0.4, "distance from the site's middle, Å": 1.4, "swelling of the crystal at a fixed number of sites, Å³, from the stress": -2.2, "Bader charge, e": -1.52, "host atoms' median Bader charges, e": {"Ta": 0.68, "Si": -1.36}}, "search": {"starts": 7, "of which ended in this form": 4, "next lowest ends, in r²SCAN": [{"eV higher, in the large cell": 0.0, "nearest atoms": {"Ta": 4}, "shortest distance, Å": 2.09}, {"eV higher, in the small cell": 0.58, "nearest atoms": {"Si": 1, "Ta": 4}, "shortest distance, Å": 1.91}]}, "doubts": ["Some of these results are doubtful; see the notes after them."], "notes_on_the_results": {"doubts": ["Spin–orbit coupling, which these values lack, raises the small cell's by 28%.", "Another form lies within 0.04 eV, and may be the real one."]}}, {"defect": "C on the Si site", "the added resistivity in the dilute limit, in µΩ·cm per at.%, as a mean over directions": {"r²SCAN": 15.0, "PBEsol": 13.8, "RPBE": 14.4, "LAK": 14.2}, "the methods' range, as % of their mean": 8, "that resistivity along each axis, in r²SCAN": {"a": 18.1, "c": 8.6}, "that resistivity from the small cell, in r²SCAN": {"relaxed": 15.5, "with the host's atoms left on their sites": 3.05, "relaxed, with spin–orbit coupling": 20.2}, "the relaxed defect, in r²SCAN": {"nearest atoms' distances from it, Å (and those of their sites in the perfect crystal)": ["8 Ta at 2.51 (2.63)", "2 Si at 2.61 (2.53)"], "largest move of a host atom, Å": 0.12, "swelling of the crystal at a fixed number of sites, Å³, from the stress": -9.2, "Bader charge, e": -1.69, "host atoms' median Bader charges, e": {"Ta": 0.68, "Si": -1.36}}, "search": {"starts": 6, "of which ended in this form": 6}, "doubts": ["Some of these results are doubtful; see the notes after them."], "notes_on_the_results": {"doubts": ["Spin–orbit coupling, which these values lack, raises the small cell's by 30%."]}}], "where it sits": {"about": "Each place's energy over the lowest one's, in eV, with any host atom that it replaces returned to the crystal. Vibrations are left out, and this doesn't say how much dissolves. The energies depend on the host's chemical potentials, and are given at the two outer bounds, where one of its own point defects costs nothing. A compound that forms a second phase first can stop an eV or more short of either. A functional is left out if those defects lack it, or if in it they would form by themselves. A place that is lowest at both bounds is lowest at any composition, and otherwise these don't settle it.", "at the bound that is rich in Ta": {"between the sites": {"r²SCAN": 2.8, "PBEsol": 2.78, "RPBE": 2.48}, "bound to a vacancy on the Ta site": {"r²SCAN": 5.93, "PBEsol": 5.73, "RPBE": 5.26}, "on the Si site": {"r²SCAN": 0.0, "PBEsol": 0.0, "RPBE": 0.0}}, "at the bound that is rich in Si": {"between the sites": {"r²SCAN": 0.0, "PBEsol": 0.0, "RPBE": 0.0}, "bound to a vacancy on the Ta site": {"r²SCAN": 1.01, "PBEsol": 1.01, "RPBE": 0.87}, "on the Si site": {"r²SCAN": 1.43, "PBEsol": 1.1, "RPBE": 1.34}}, "halfway between those": {"between the sites": {"r²SCAN": 0.69, "PBEsol": 0.84, "RPBE": 0.57}, "bound to a vacancy on the Ta site": {"r²SCAN": 2.75, "PBEsol": 2.82, "RPBE": 2.4}, "on the Si site": {"r²SCAN": 0.0, "PBEsol": 0.0, "RPBE": 0.0}}}, "series": ["The resistivity of C between the sites in conductors for wiring", "The resistivity of foreign atoms between the sites of Ta2Si", "The resistivity of C in place of an atom in conductors for wiring", "The resistivity of foreign atoms on the Ta site of Ta2Si", "The resistivity of foreign atoms on the Si site of Ta2Si"], "structures, in r²SCAN": {"crystal": {"primitive vectors, Å": [[-3.0832, 3.0832, 2.5259], [3.0832, -3.0832, 2.5259], [3.0832, 3.0832, -2.5259]], "atoms, Å": ["Ta 2.0756 1.0075 0", "Ta 2.0756 -1.0075 2.5259", "Ta 1.0075 2.0756 2.5259", "Ta 1.0075 4.0907 0", "Si 0 0 3.7888", "Si 0 0 1.2629"], "supercell, in primitive vectors": [[-2, -4, -2], [0, 2, -2], [2, 0, -2]]}, "C between the sites": {"place in the crystal, Å": [3.083, 0.0, 1.263], "nearest atoms, from there": ["C 0 0 0", "Ta 1.071 1.071 1.308", "Ta -1.071 1.071 -1.308", "Ta -1.071 -1.071 1.308", "Ta 1.071 -1.071 -1.308", "Si 3.129 0 0", "Si 0 3.129 0", "Si -3.129 0 0", "Si 0 -3.129 0", "Ta 2.127 -2.127 1.268", "Ta 2.127 2.127 -1.268", "Ta -2.127 2.127 1.268", "Ta -2.127 -2.127 -1.268", "Si -0.013 3.103 2.529", "Si 0.013 -3.103 2.529", "Si 3.103 -0.013 2.529", "Si 0.013 3.103 -2.529", "Si -3.103 0.013 2.529", "Si -3.103 -0.013 -2.529", "Si -0.013 -3.103 -2.529", "Si 3.103 0.013 -2.529", "Ta -1.01 1.01 3.775", "Ta 1.01 -1.01 3.775", "Ta -1.01 -1.01 -3.775", "Ta 1.01 1.01 -3.775"]}, "C bound to a vacancy on the Ta site": {"place in the crystal, Å": [2.076, 1.008, 0.0], "nearest atoms, from there": ["C 0.472 -0.472 1.228", "Ta 1.735 -1.735 0.057", "Si 1.007 1.996 -1.227", "Si -1.996 -1.007 -1.227", "Si 1.052 2.063 1.205", "Si -2.063 -1.052 1.205", "Ta -0.935 0.935 2.346", "Ta -1.049 1.049 -2.491", "Ta -0.005 -2.014 -2.544", "Ta 2.014 0.005 -2.544", "Ta -1.058 3.088 0.002", "Ta -3.088 1.058 0.002", "Ta 2.053 0.049 2.595", "Ta -0.049 -2.053 2.595", "Ta 3.19 1.151 -0.021", "Ta -1.151 -3.19 -0.021", "Si 1.003 -4.036 -1.245", "Si 4.036 -1.003 -1.245", "Si 4.05 -0.979 1.254", "Si 0.979 -4.05 1.254", "Si 1.003 2.08 3.783", "Si -2.08 -1.003 3.783", "Si -2.083 -1.008 -3.781", "Si 1.008 2.083 -3.781", "Ta 2.01 4.16 -0.014", "Ta -4.16 -2.01 -0.014"]}, "C on the Si site": {"place in the crystal, Å": [0.0, 0.0, 3.789], "nearest atoms, from there": ["C 0 0 0", "Ta 1.969 0.951 1.229", "Ta -0.951 1.969 1.229", "Ta -0.951 -1.969 -1.229", "Ta -1.969 -0.951 1.229", "Ta -1.969 0.951 -1.229", "Ta 1.969 -0.951 -1.229", "Ta 0.951 1.969 -1.229", "Ta 0.951 -1.969 1.229", "Si 0 0 2.614", "Si 0 0 -2.614", "Si -3.05 3.05 0", "Si 3.05 3.05 0", "Si 3.05 -3.05 0", "Si -3.05 -3.05 0", "Ta 0.978 4.078 1.264", "Ta -0.978 4.078 -1.264", "Ta 4.078 -0.978 1.264", "Ta 4.078 0.978 -1.264", "Ta -4.078 -0.978 -1.264", "Ta -0.978 -4.078 1.264", "Ta 0.978 -4.078 -1.264", "Ta -4.078 0.978 1.264"]}}, "run_times": ["r²SCAN relaxation of the perfect crystal in our DFT code (6 atoms): 27 s on 8 vCPUs (AMD EPYC).", "r²SCAN relaxations from several starts, without symmetry, in our DFT code, 4 runs (96 to 97 atoms): 2,203 to 27,911 s each on 16 vCPUs (AMD EPYC, Intel Xeon).", "r²SCAN relaxation in our DFT code, 6 runs (192 to 193 atoms): 466 to 1,706 s each on 16 vCPUs (AMD EPYC, AMD EPYC 9755, Intel Xeon 6975P-C).", "r²SCAN search for lower electronic states in our DFT code, 3 runs (96 to 97 atoms): 1,258 to 3,516 s each on 16 vCPUs (AMD EPYC, AMD EPYC 9755, Intel Xeon 6975P-C).", "PBEsol stresses of the perfect crystal, for its volume, in our DFT code (6 atoms): 37 s on 8 vCPUs (AMD EPYC).", "PBEsol search for lower electronic states in our DFT code, 3 runs (96 to 97 atoms): 827 to 1,550 s each on 16 vCPUs (AMD EPYC, Intel Xeon 6975P-C).", "RPBE stresses of the perfect crystal, for its volume, in our DFT code (6 atoms): 36 s on 8 vCPUs (AMD EPYC).", "RPBE search for lower electronic states in our DFT code, 3 runs (96 to 97 atoms): 1,084 to 3,556 s each on 16 vCPUs (AMD EPYC 9755, Intel Xeon, Intel Xeon 6975P-C).", "r²SCAN residual resistivity in our DFT code, 8 runs (96 to 193 atoms): 137 to 1,493 s each on 16 vCPUs (AMD EPYC, AMD EPYC 9755, AMD EPYC 9R45, Intel Xeon, Intel Xeon 6975P-C).", "PBEsol residual resistivity in our DFT code, 3 runs (192 to 193 atoms): 888 to 2,710 s each on 16 vCPUs (AMD EPYC 9755, Intel Xeon, Intel Xeon 6975P-C).", "RPBE residual resistivity in our DFT code, 3 runs (192 to 193 atoms): 281 to 797 s each on 16 vCPUs (AMD EPYC 9R45, Intel Xeon).", "LAK stresses of the perfect crystal, for its volume, in our DFT code (6 atoms): 70 s on 8 vCPUs (AMD EPYC).", "LAK residual resistivity in our DFT code, 3 runs (192 to 193 atoms): 1,042 to 1,928 s each on 16 vCPUs (Intel Xeon, Intel Xeon 6975P-C).", "r²SCAN+SOC residual resistivity in our DFT code, in which at least one calculation stopped for want of memory, 3 runs: 88 to 189 s each on 16 vCPUs (AMD EPYC, Intel Xeon).", "r²SCAN+SOC residual resistivity in our DFT code, 3 runs (96 to 97 atoms): 54 to 101 s each on one H100.", "r²SCAN single point on the perfect supercell in our DFT code, 2 runs (96 to 192 atoms): 56 to 127 s each on 16 vCPUs (AMD EPYC).", "PBEsol single point on the perfect supercell in our DFT code (192 atoms): 105 s on 16 vCPUs (AMD EPYC).", "RPBE single point on the perfect supercell in our DFT code (192 atoms): 107 s on 16 vCPUs (AMD EPYC).", "r²SCAN stresses of the perfect crystal, for its volume, in our DFT code (6 atoms): 57 s on 8 vCPUs (AMD EPYC)."]}